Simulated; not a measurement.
{"formula": "Li2Cu(AsO4)(CO3)", "space_group": "P2_1/m", "property": "magnetic ground state among collinear orders", "method": {"name": "r²SCAN", "program": "dft", "known_error": "On insulators without a U in our tests, it told rightly whether a magnet has a net moment or is an antiferromagnet in 124 of 135, missed measured ordered moments by 0.4 μB on average, and gave an order to 9 of 22 that really have none. Its competing phases and elements may have used any of our builds. Put on one zero, their energies agreed within 0.13 meV per atom in nine of ten, but about one magnetic run in fifty ended in another state."}, "notes": ["In our tests on oxides and fluorides of Cu or Ag that is beyond divalent, the gap in r²SCAN was typically 45 to 65% narrower than HSE06's, which may itself be too wide."], "values": {"magnetic_order": "none", "kind_of_order_is_decided_in_this_method": true, "net_moment_μB_per_formula_unit": 0.0}, "structure": {"cell": {"a": 5.118, "b": 6.185, "c": 8.582, "beta": 90.68}, "sites": [["Li", "4f", 0.1856, 0.0225, 0.2892], ["Cu", "2e", 0.7584, 0.25, 0.1576], ["C", "2e", 0.6709, 0.25, 0.4612], ["As", "2e", 0.3146, 0.25, 0.9372], ["O", "2e", 0.2046, 0.25, 0.1185], ["O", "2e", 0.4436, 0.25, 0.4068], ["O", "2e", 0.6497, 0.25, 0.9508], ["O", "2e", 0.7373, 0.25, 0.6038], ["O", "2e", 0.8726, 0.25, 0.3636], ["O", "4f", 0.2126, 0.0451, 0.8209]], "relaxed_in": "r²SCAN", "starting_structure": "a calculated one from the Materials Project"}, "ground_state": {"method": "r²SCAN", "program": "dft", "energy_above_hull_meV_per_atom": 61}, "notes_on_the_results": {"notes": ["No moments survive from a start with parallel spins."]}}